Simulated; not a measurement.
{"formula": "Zr4MnNiP2", "space_group": "Pm", "property": "magnetic moments under pressure", "method": {"name": "r²SCAN, from cells of slightly less and more volume with the shape and atoms relaxed, at 0 K", "program": "dft", "known_error": "In our tests of r²SCAN on three strongly magnetic metals, the net moment's fall with pressure was within 12% of the measured one in two of them, but three times too small in YFe₂, and in 29 crystals whose d ln m/d ln V was 1 or more, another meta-GGA found no magnetic order in half, and typically differed by a factor of two in the rest."}, "notes": ["The remaining notes are on the crystal's structure and ground state.", "r²SCAN can give a metal moments that are too large, or that the real one lacks, and can choose the wrong order."], "values": {"log_moment_slope_with_log_volume": 1.5, "hydrostatic_bulk_modulus_GPa": 142}, "structure": {"cell": {"a": 5.306, "b": 3.66, "c": 7.542, "beta": 110.23}, "sites": [["Zr", "1a", 0, 0, 0], ["Zr", "1a", 0.4973, 0, 0.4887], ["Zr", "1b", 0.065, 0.5, 0.6366], ["Zr", "1b", 0.569, 0.5, 0.1438], ["Mn", "1a", 0.4213, 0, 0.8571], ["Ni", "1b", 0.136, 0.5, 0.28], ["P", "1a", 0.9302, 0, 0.354], ["P", "1b", 0.6453, 0.5, 0.7754]], "relaxed_in": "r²SCAN", "starting_structure": "a calculated one from the Open Quantum Materials Database"}, "ground_state": {"method": "r²SCAN", "program": "dft", "energy_above_hull_meV_per_atom": 60, "magnetic_order": "antiferromagnetic"}, "notes_on_the_results": {"notes": ["With 2% less and more volume (steps of 0.02 in ln V), and the shape and atoms relaxed, in the same magnetic order, the pressure changes by +2.95 and −2.71 GPa, which is a bulk modulus of 142 GPa. Each 1% of volume changes a by 0.31%, b by 0.30% and c by 0.37%, and the angles too.", "The integral of the spin density's size, which is 0.57 μB per atom, changes by −3.06% when squeezed and by +2.95% when stretched, so d ln m/d ln V is 1.50."]}, "run_times": {"this_property": ["r²SCAN relaxation in a fixed cell, 7 runs (16 atoms, 330 k-points, spin-polarised): from 59 s (3 steps) to 3.2 min (4 steps) on 16 vCPUs, summing to 12 min."]}}